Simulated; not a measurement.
{"formula": "TiCl4", "space_group": "P2_1/c", "property": "relaxed structure and ground state", "method": {"name": "optB86b-vdW", "program": "VASP 6.6.1", "in_general": "The crystal is relaxed with density functional theory in VASP, a plane-wave PAW code, using optB86b-vdW, a nonlocal van der Waals functional, with spin. DFT starts from a learned potential's guess (PET-MAD or PET-OMat) where that lies near the starting structure, and from the starting structure too where the guess goes far. A few collinear magnetic orders are tried wherever a moment survives, and the relaxation keeps the starting symmetry unless such an order lowers it. All this is at 0 K, for perfectly ordered crystals, without zero-point energy, spin–orbit coupling or a Hubbard U. VASP gives the energies, forces and stresses, and our own optimiser moves the atoms and the cell, with the stress corrected for the finite cutoff."}, "structure": {"cell": {"a": 9.602, "b": 6.439, "c": 9.618, "beta": 102.09}, "sites": [["Ti", "4e", 0.25, 0.0781, 0.3694], ["Cl", "4e", 0.0677, 0.0766, 0.1912], ["Cl", "4e", 0.1919, 0.5807, 0.049], ["Cl", "4e", 0.3115, 0.1024, 0.927], ["Cl", "4e", 0.4262, 0.5839, 0.8059]], "relaxed_in": "optB86b-vdW", "starting_structure": "a measured one from the Crystallography Open Database", "before_relaxation": {"space_group": "P2_1/c", "cell": {"a": 9.67, "b": 6.474, "c": 9.682, "beta": 102.17}, "sites": [["Ti", "4e", 0.2491, 0.0767, 0.3667], ["Cl", "4e", 0.0686, 0.0749, 0.1911], ["Cl", "4e", 0.1932, 0.5797, 0.0447], ["Cl", "4e", 0.3102, 0.1077, 0.9235], ["Cl", "4e", 0.4228, 0.5833, 0.8043]]}}, "values": {"volume_Å3_per_atom": 29.07, "density_g_per_cm3": 2.17, "formation_energy_eV_per_atom": -1.777, "band_gap_eV": 3.23, "least_direct_gap_eV": 3.26, "magnetic_order": "none"}, "measured": ["Measured at 150 K: a = 9.670 Å, b = 6.474 Å, c = 9.682 Å and β = 102.17° (Dawson et al., Acta Crystallographica E, 2002; COD 2201249). The relaxed volume is 1.9% smaller. In the measured cell, the relaxed fractional coordinates put every atom within 0.05 Å of its measured place."], "notes_on_the_results": {"notes": ["Relaxed TiCl₄: space group P2_1/c, 20 atoms in the primitive cell, 29.07 Å³ per atom, 2.17 g/cm³", "Neighbours: Ti has 4 Cl at 2.18 Å [TiCl₄ tetrahedron]. Cl1 has 1 Ti at 2.18 Å. Cl2 has 1 Ti at 2.18 Å. Cl3 has 1 Ti at 2.18 Å. Cl4 has 1 Ti at 2.18 Å.", "The strongest bonds, judged by their lengths, form separate TiCl₄ groups, and the shortest contact between those is Cl–Cl at 3.67 Å.", "Formation energy: −1.777 eV per atom, from ω-Ti (space group P6/mmm; optB86b-vdW puts this form 11 meV per atom lower than hcp Ti) and Cl₂ molecules.", "Magnetism: no moments survive from a start with parallel spins.", "Band gap (optB86b-vdW): 3.23 eV, indirect, from a point near k = (0.39, 0, 0.23) to the zone-boundary point k = (0, 0.5, 0.5). The least direct gap is 3.26 eV, at a point near k = (0, 0.43, 0). Here k is in the reciprocal axes of the conventional cell."]}, "run_times": {"this_calculation": ["VASP, optB86b-vdW single point (20 atoms, 12 k-points, spin-polarised, light settings): 94 s on 32 vCPUs (AMD EPYC).", "The learned potential PET-OMat, finite-difference Hessian to precondition DFT's relaxation, 2 runs (20 atoms): 10 to 11 s each on 4 vCPUs (AMD EPYC).", "VASP, optB86b-vdW relaxation, 2 runs (20 atoms): 5.2 min (36 k-points, 3 steps) and 5.4 min (12 k-points, 6 steps) on 32 vCPUs (AMD EPYC).", "VASP, optB86b-vdW single point with band energies (20 atoms, 18 k-points, bands at 155 k-points): 8.2 min on 32 vCPUs (AMD EPYC).", "Together these used 11 vCPU-hours."]}}